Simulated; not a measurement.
{"formula": "La3Co2Cu", "space_group": "P2_1/c", "property": "magnetic ground state among collinear orders", "method": {"name": "r²SCAN", "program": "dft", "known_error": "On metals of V to Ni other than oxides and halides in our tests, it told rightly whether a magnet has a net moment or is an antiferromagnet in 82 of 96, made strong magnets' net moments 14% too large on average, and gave moments to 13 of 22 that have no magnetic order. Its competing phases and elements may have used any of our builds. Put on one zero, their energies agreed within 0.13 meV per atom in nine of ten, but about one magnetic run in fifty ended in another state."}, "notes": ["r²SCAN puts the magnetic metals Cr, Fe and Co too low in energy beside many of their compounds, so one that has been made can seem unstable, most of all where that element is among its competing phases."], "values": {"magnetic_order": "none", "kind_of_order_is_decided_in_this_method": true, "net_moment_μB_per_formula_unit": 0.0}, "structure": {"cell": {"a": 5.995, "b": 11.646, "c": 8.394, "beta": 109.31}, "sites": [["La", "4e", 0.2056, 0.2323, 0.3452], ["La", "4e", 0.2082, 0.5852, 0.9765], ["La", "4e", 0.2899, 0.5436, 0.5838], ["Co", "4e", 0.1598, 0.5076, 0.2907], ["Co", "4e", 0.3685, 0.1396, 0.6579], ["Cu", "4e", 0.3656, 0.7005, 0.3107]], "relaxed_in": "r²SCAN", "starting_structure": "a calculated one from the Alexandria database"}, "ground_state": {"method": "r²SCAN", "program": "dft", "energy_above_hull_meV_per_atom": 95}, "notes_on_the_results": {"notes": ["No lower state came from starting with parallel or opposed spins."]}}